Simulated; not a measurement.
{"material": "Cu(111) on WSi₂(101) (molybdenum disilicide structure)", "family": "metal films on silicides and a germanide", "design": {"metal": "Cu(111)", "substrate": "WSi2(101)"}, "interface": "Cu(111) on WSi₂(101) (molybdenum disilicide structure)", "metal_structure": "fcc", "model": "A clean film on a clean face, at 0 K. It is strained to a common cell with at least six of its atoms to a layer, and never to a smaller one or a multiple of that, even where the two lattices match, so it usually meets the face at many different sites. The work of adhesion is the work to part them, or twice the metal's surface energy if that is less. The contact angle follows from it by the Young–Dupré equation.", "method": "r²SCAN+rVV10 with PAW at 450 eV, in the DFT code. The learned potential PET-MAD searched for the face's reconstruction and the film's placing, and DFT relaxed the lowest that it found, with the ceramic's lower half held and the film's outer layers rigid. There is no dipole correction. Each material's crystal and surface energy, and an insulator's band edges, were calculated once beforehand, and aren't among this design's timed runs.", "check_against_measurements": {"summary": "No measurement of wetting was found for these crystals, so the values are unchecked. On insulating oxides and halides, the same method's changes were 0.73 J/m² off, against 0.84 for predicting none.", "properties": {}}, "work_of_adhesion_J_per_m2": 3.36, "work_to_part_J_per_m2": 3.36, "work_to_part_before_sides_relax_J_per_m2": 3.55, "work_to_part_by_PET_MAD_J_per_m2": 2.92, "given_back_as_sides_relax_J_per_m2": {"film": 0.12, "ceramic": 0.07}, "contact_angle_degrees": 35, "metal_surface_energy_J_per_m2": 1.85, "ceramic_surface_energy_mean_of_both_faces_J_per_m2": 2.57, "first_layer_above_highest_ceramic_atom_angstrom": 1.8, "first_layer_to_nearest_ceramic_atom": {"Cu–Si": {"least_angstrom": 2.23, "mean_angstrom": 2.34, "film_atoms": 10, "film_atoms_near_the_least": 10, "near_means_within_angstrom": 0.35}, "Cu–W": {"least_angstrom": 2.88, "mean_angstrom": 3.01, "film_atoms": 10, "film_atoms_near_the_least": 9, "near_means_within_angstrom": 0.35}}, "in_the_top_angstrom_of_a_cell_of_the_bare_face": "1 Si and 1 W", "area_angstrom2": 54.0, "film_principal_strains": [0.0381, -0.052], "angle_as_laid_between_film_shortest_in_plane_bond_and_face_shortest_repeat_degrees": 0.0, "k_mesh": [4, 3, 1], "crystals": ["WSi₂ is indexed in I4/mmm, with a = 3.205 Å, c = 7.796 Å, as DFT relaxed it. It started from the Crystallography Open Database's entry 1532195, which PET-MAD relaxed first."], "structure_relaxed_by_PET_MAD": {"cell_angstrom": [[-5.648, -2.996, 0.0], [6.739, -5.992, 0.0], [0.0, 0.0, 26.681]], "elements": ["Si", "Si", "Si", "Si", "W", "W", "W", "W", "Si", "Si", "Si", "Si", "Si", "Si", "Si", "Si", "W", "W", "W", "W", "Si", "Si", "Si", "Si", "Si", "Si", "Si", "Si", "W", "W", "W", "W", "Si", "Si", "Si", "Si", "Cu", "Cu", "Cu", "Cu", "Cu", "Cu", "Cu", "Cu", "Cu", "Cu", "Cu", "Cu", "Cu", "Cu", "Cu", "Cu", "Cu", "Cu", "Cu", "Cu", "Cu", "Cu", "Cu", "Cu", "Cu", "Cu", "Cu", "Cu", "Cu", "Cu", "Cu", "Cu", "Cu", "Cu", "Cu", "Cu", "Cu", "Cu", "Cu", "Cu"], "positions_angstrom": [[-1.035, -4.75, 5.5], [0.104, -1.754, 5.5], [2.334, -7.746, 5.5], [3.474, -4.75, 5.5], [1.184, -3.881, 6.45], [-3.324, -3.881, 6.45], [4.554, -6.877, 6.45], [0.045, -6.877, 6.45], [-1.102, -3.011, 7.328], [-5.611, -3.011, 7.328], [2.268, -6.007, 7.328], [-2.241, -6.007, 7.328], [0.017, -5.151, 8.339], [1.156, -2.155, 8.339], [-3.353, -2.155, 8.339], [4.526, -5.151, 8.339], [2.279, -4.296, 9.342], [-2.23, -4.296, 9.342], [-1.091, -1.3, 9.342], [1.139, -7.292, 9.342], [0.017, -3.435, 10.353], [-4.489, -3.437, 10.354], [3.389, -6.436, 10.337], [-1.122, -6.429, 10.34], [1.14, -5.603, 11.295], [2.3, -2.572, 11.312], [-2.203, -2.574, 11.321], [5.666, -5.59, 11.311], [-1.117, -4.731, 12.299], [0.035, -1.724, 12.296], [2.249, -7.697, 12.277], [3.385, -4.721, 12.247], [1.141, -3.891, 13.061], [-3.364, -3.796, 13.127], [4.474, -6.812, 13.16], [-0.045, -6.909, 13.16], [0.329, -3.39, 15.08], [1.929, -5.674, 14.584], [3.313, -7.792, 14.95], [-1.977, -3.84, 14.998], [-0.479, -5.754, 15.088], [0.986, -7.97, 14.987], [-4.407, -4.112, 15.098], [2.802, -3.189, 14.691], [4.254, -5.202, 14.946], [-1.074, -1.371, 15.038], [0.231, -2.063, 17.13], [1.73, -4.226, 16.924], [3.167, -6.278, 16.985], [-2.135, -2.389, 17.057], [-0.664, -4.444, 17.125], [0.812, -6.558, 17.043], [2.247, -8.661, 17.089], [-3.031, -4.834, 17.035], [-1.575, -6.861, 17.055], [5.523, -5.942, 17.058], [0.084, -0.665, 19.125], [1.541, -2.763, 19.125], [2.997, -4.86, 19.125], [4.454, -6.957, 19.125], [-0.828, -3.062, 19.125], [0.629, -5.159, 19.125], [2.086, -7.257, 19.125], [-3.196, -3.362, 19.125], [-1.739, -5.459, 19.125], [-0.282, -7.556, 19.125], [0.447, -3.661, 21.181], [1.904, -5.759, 21.181], [3.361, -7.856, 21.181], [-1.921, -3.961, 21.181], [-0.464, -6.058, 21.181], [0.993, -8.156, 21.181], [-4.29, -4.261, 21.181], [2.816, -3.362, 21.181], [4.272, -5.459, 21.181], [-1.01, -1.564, 21.181]]}, "structure_relaxed_by_DFT": {"cell_angstrom": [[-5.648, -2.996, 0.0], [6.739, -5.992, 0.0], [0.0, 0.0, 26.681]], "elements": ["Si", "Si", "Si", "Si", "W", "W", "W", "W", "Si", "Si", "Si", "Si", "Si", "Si", "Si", "Si", "W", "W", "W", "W", "Si", "Si", "Si", "Si", "Si", "Si", "Si", "Si", "W", "W", "W", "W", "Si", "Si", "Si", "Si", "Cu", "Cu", "Cu", "Cu", "Cu", "Cu", "Cu", "Cu", "Cu", "Cu", "Cu", "Cu", "Cu", "Cu", "Cu", "Cu", "Cu", "Cu", "Cu", "Cu", "Cu", "Cu", "Cu", "Cu", "Cu", "Cu", "Cu", "Cu", "Cu", "Cu", "Cu", "Cu", "Cu", "Cu", "Cu", "Cu", "Cu", "Cu", "Cu", "Cu"], "positions_angstrom": [[-1.035, -4.75, 5.5], [0.104, -1.754, 5.5], [2.334, -7.746, 5.5], [3.474, -4.75, 5.5], [1.184, -3.881, 6.45], [-3.324, -3.881, 6.45], [4.554, -6.877, 6.45], [0.045, -6.877, 6.45], [-1.102, -3.011, 7.328], [-5.611, -3.011, 7.328], [2.268, -6.007, 7.328], [-2.241, -6.007, 7.328], [0.017, -5.151, 8.339], [1.156, -2.155, 8.339], [-3.353, -2.155, 8.339], [4.526, -5.151, 8.339], [2.279, -4.296, 9.342], [-2.23, -4.296, 9.342], [-1.091, -1.3, 9.342], [1.139, -7.292, 9.342], [0.022, -3.434, 10.34], [-4.487, -3.438, 10.339], [3.388, -6.435, 10.327], [-1.121, -6.43, 10.329], [1.132, -5.596, 11.304], [2.291, -2.566, 11.317], [-2.208, -2.569, 11.319], [5.658, -5.587, 11.31], [-1.135, -4.722, 12.278], [0.014, -1.713, 12.279], [2.23, -7.689, 12.258], [3.362, -4.711, 12.237], [1.126, -3.872, 13.055], [-3.388, -3.794, 13.106], [4.452, -6.81, 13.142], [-0.061, -6.887, 13.137], [0.313, -3.407, 15.077], [1.878, -5.611, 14.666], [3.287, -7.755, 14.947], [-2.004, -3.835, 14.968], [-0.529, -5.765, 15.064], [0.964, -7.957, 14.951], [-4.423, -4.11, 15.073], [2.753, -3.209, 14.755], [4.23, -5.212, 14.933], [-1.085, -1.378, 15.014], [0.232, -2.068, 17.102], [1.731, -4.224, 16.939], [3.175, -6.284, 16.982], [-2.131, -2.402, 17.028], [-0.665, -4.453, 17.097], [0.818, -6.559, 17.005], [2.249, -8.669, 17.057], [-3.029, -4.841, 17.009], [-1.566, -6.872, 17.037], [5.531, -5.95, 17.023], [0.078, -0.672, 19.091], [1.535, -2.77, 19.091], [2.991, -4.867, 19.091], [4.448, -6.964, 19.091], [-0.834, -3.069, 19.091], [0.623, -5.166, 19.091], [2.08, -7.264, 19.091], [-3.202, -3.369, 19.091], [-1.745, -5.466, 19.091], [-0.288, -7.563, 19.091], [0.441, -3.668, 21.147], [1.898, -5.766, 21.147], [3.355, -7.863, 21.147], [-1.927, -3.968, 21.147], [-0.47, -6.065, 21.147], [0.987, -8.163, 21.147], [-4.296, -4.268, 21.147], [2.81, -3.369, 21.147], [4.266, -5.466, 21.147], [-1.016, -1.571, 21.147]]}, "run_times": ["search of a film's placings with PET-MAD (76 atoms): 46 s on 16 vCPUs (AMD EPYC).", "r²SCAN+rVV10 relaxation of a slab, 5 runs (36 to 76 atoms): 26 to 137 s each on 16 vCPUs (AMD EPYC, Intel Xeon)."]}